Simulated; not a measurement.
{"formula": "RhPSe", "space_group": "Pca2_1", "property": "orbital make-up of the electronic states", "method": {"name": "r²SCAN, with Löwdin's projections of the states", "program": "our DFT code", "known_error": "In our tests on 61 crystals, our DFT code and VASP agreed within 0.05 eV on a centre and 1 point on a share nine times in ten, but another choice of orbitals often changes a share by 10 to 60% of itself, and typically moves a centre by 0.1 eV, or by 0.3 for an early metal's d and 0.7 for a metal's p."}, "notes": ["Our DFT code projects the states on free atoms' orbitals, made orthogonal by Löwdin's method, and our own script averages over energy, so counts and shares are approximate.", "A shell's centre is the mean energy of the middle 80% of its filled states, over all its element's atoms, and its marks are the means around their 10% and 90% points. Its count includes its share of the bonds, so a formally empty shell has one too.", "Energies are from the valence-band top, and states are counted down to −12 eV, or −17 for P 3p and Se 4p. A shell may have gaps between its marks, so its centre is a mean and needn't be a level. Weight in a distant band can pull a mark far out, and the centre too.", "The shares of the highest filled and the lowest empty state are means over any states that are degenerate with them. Those within 0.3 eV can differ, since a flatter band nearby can outweigh that state.", "The rest of the states lies in shells that aren't named, such as most elements' outer s, or in no orbital, as between the atoms. Most metals' empty p shells aren't projected on, so their neighbours' counts and shares take in part of that weight.", "These states are calculated without spin–orbit coupling, which would split Se 4p.", "The remaining notes are on the crystal's structure and ground state.", "The gap in r²SCAN is typically 20 to 30% too narrow, by our tests."], "structure": {"cell": {"a": 5.82, "b": 5.879, "c": 5.797}, "sites": [["Rh", "4a", 0.0156, 0.2307, 0], ["P", "4a", 0.1143, 0.1262, 0.3794], ["Se", "4a", 0.1136, 0.6414, 0.1061]], "relaxed_in": "r²SCAN", "starting_structure": "a calculated one from the Open Quantum Materials Database"}, "values": {"filled_shells": {"Rh 4d": {"electrons_per_atom": 8.2, "centre_eV": -2.66, "lower_mark_eV": -5.3, "upper_mark_eV": -1.1}, "P 3p": {"electrons_per_atom": 3.3, "centre_eV": -3.65, "lower_mark_eV": -7.3, "upper_mark_eV": -0.8}, "Se 4p": {"electrons_per_atom": 4.3, "centre_eV": -3.69, "lower_mark_eV": -7.0, "upper_mark_eV": -0.8}}, "shares_within_0.3_eV_of_the_valence_band_top_percent": {"Se 4p": 44, "P 3p": 29, "Rh 4d": 21, "the rest": 6}, "shares_within_0.3_eV_of_the_conduction_band_bottom_percent": {"Rh 4d": 48, "Se 4p": 19, "P 3p": 13, "the rest": 21}, "shares_of_the_highest_filled_state_percent": {"Se 4p": 49, "P 3p": 30, "Rh 4d": 17, "the rest": 5}, "shares_of_the_lowest_empty_state_percent": {"Rh 4d": 59, "Se 4p": 12, "P 3p": 5, "the rest": 24}}, "ground_state": {"method": "r²SCAN", "program": "our DFT code", "energy_above_hull_meV_per_atom": 0, "magnetic_order": "none"}, "run_times": {"this_property": ["Our DFT code, r²SCAN single point with density of states (12 atoms, 5×5×5 k-mesh, 10×10×10 k-mesh for the density of states): 38 s on 16 vCPUs (AMD EPYC)."]}}